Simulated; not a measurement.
{"property": "how strain changes a hop's barrier", "host": "zinc-blende ZnSe", "formula": "ZnSe", "defect": "an interstitial Si", "symbol": "Si_i", "method": "Plane-wave PAW DFT, in a supercell of 256 sites with one k-point away from Γ, Gaussian smearing of 0.01 eV and no symmetry, at 0 K and without vibrations, dispersion or spin–orbit coupling. The starts are the lowest form and the highest saddle of the lowest path for long-range travel that a search with elastic bands had found in r²SCAN, without strain and with an older build. r²SCAN relaxed the atoms to 0.005 eV/Å without strain, and to 0.01 at each strain of the series. The saddle, to twice those forces, came from a minimum-mode search that tested its curvature and order once but not its ends, and was mostly followed by relaxations across that mode and our own Newton steps along it. HSE06 and PBEsol each moved the atoms again, without strain. Each method has its own lattice and elastic constants, and its cutoff's middle is 450 eV in r²SCAN, 390 eV in HSE06 and 390 eV in PBEsol. Each relaxed cell was searched for lower electronic states. A strained one starts from the unstrained structure and magnetic order, so another form may come lower under strain. Dipoles come from the stress less the perfect supercell's, averaged over the defect's own symmetry.", "known_error": "This kind missed its check against measurements. The main methods missed five measured migration volumes, all small, by 93% of their mean size on average. Only one was in a host with a gap, germanium, where r²SCAN has the right sign but over twice the size. No saddle's anisotropy was checked. A migration volume can depend on the supercell's size, mostly in oxides and Ge. In r²SCAN a larger supercell changed 13 of 77 migration volumes by over 10% and 0.5 Å³, with a median of 19% among those. Ten of them were among the 32 in oxides, and two among the five in Ge.", "definitions": "Strain and stress are positive in tension. The conventional cell's a lies along x and its b in the plane of x and y, and tensors are listed as xx, yy, zz, yz, xz and xy. The elastic dipole is minus the formation energy's slope in the strain, with the atoms' chemical potentials fixed. The relaxation volume is that energy's slope in the pressure, where 1 Å³ is 6.24 meV/GPa. It's the crystal's change of volume at a fixed number of sites. An atom's listed neighbours are only its nearest, and may leave out bonds that are over about a tenth longer. The barrier is the saddle's energy over the lowest form's, which needn't lie beside it, and leaves out the defect's formation. The migration dipole is the saddle's less the mean over the lowest form's orientations, and a positive migration volume means that pressure raises the barrier. Under biaxial strain the crystal is a film on the named plane with a free face, and under uniaxial stress a bar along the named direction with free sides, both by linear elasticity. Slopes are for the printed orientation under each equivalent plane or direction. The series takes at each sign the one that lowers the energy most, as if the defect could turn, and does so for the form and the saddle separately, so it gives the easiest copy of this hop, which needn't be enough for long-range travel. The barrier's slopes hold only while a strain splits the lowest form's orientations by less than kT.", "notes": ["Another form lay within 0.15 eV of the lowest, and could fall below it under strain.", "This charge needn't be the stable one at a given Fermi level.", "In r²SCAN the search for lower electronic states lowered the saddle by 0.08 eV, and the values are for that lower state.", "The series has no value for the saddle at a volume change of -1.5%, a volume change of +1.5%, a biaxial strain of -2%, a biaxial strain of -1%, a uniaxial strain of -1% and a uniaxial strain of +1%, since its run didn't start in the same electronic state.", "The series has no value for the saddle at a biaxial strain of +1% and a biaxial strain of +2%, since its run didn't finish."], "host_crystal": {"space_group": "F-43m", "a_b_c_Å": {"r²SCAN": [5.667, 5.667, 5.667], "HSE06": [5.701, 5.701, 5.701], "PBEsol": [5.634, 5.634, 5.634]}, "volume_per_atom_Å3": {"r²SCAN": 22.74, "HSE06": 23.16, "PBEsol": 22.35}, "bulk_modulus_GPa": {"r²SCAN": 65, "HSE06": 62, "PBEsol": 65}, "elastic_constants_in_r²SCAN_GPa": {"C11": 90, "C12": 53, "C44": 41}, "band_gap_eV": {"r²SCAN": 1.88, "HSE06": 2.34, "PBEsol": 1.24}, "gap_under_pressure_meV_per_GPa": {"r²SCAN": 65.6, "HSE06": 72.1, "PBEsol": 60.9}}, "lowest_form": {"charge": 0, "net_spin_μB": 0, "structure_in_r²SCAN": {"point_group_within_0.04_Å": "m", "in_words": "One Si lies between the sites, with 2 Zn at 2.25 to 2.39 Å and 2 Se at 2.40 Å. One Zn lies between the sites, with 1 Si at 2.25 Å and 2 Se at 2.33 to 2.46 Å. A site of Zn, which in the perfect crystal has 4 neighbours at a mean 2.45 Å, is empty, with 2 Se at 2.77 to 2.78 Å and 2 Se at 2.96 Å from its middle. The host's other largest moves are Zn by 1.06 Å, Se by 0.57 Å, Se by 0.53 Å and Se by 0.39 Å.", "nearest_atoms_Å": ["Zn -0.22 0.22 -1.09", "Si 0.36 -0.36 1.00", "Se -1.80 1.79 -1.75", "Zn 2.02 -2.03 0.58", "Se -1.64 -1.37 1.87", "Se 1.37 1.64 1.88", "Se 1.44 -1.44 -1.85"]}, "Bader_charges_and_volumes_in_r²SCAN": "Si +0.61 e and 17.4 Å³; Zn +0.52 e and 18.2 Å³; the perfect host's Se -0.84 e and 30.9 Å³; the perfect host's Zn +0.84 e and 14.6 Å³", "elastic_dipole_eV": {"r²SCAN": [9.5, 9.5, 17.3, -0.7, 0.7, -1.4], "HSE06": [9.0, 9.0, 16.8, -0.7, 0.7, -1.4], "PBEsol": [8.6, 8.6, 15.6, -0.9, 0.9, -0.8]}, "relaxation_volume_Å3": {"r²SCAN": 29.7, "HSE06": 29.9, "PBEsol": 26.9}}, "saddle": {"charge": 0, "net_spin_μB": 0, "structure_in_r²SCAN": {"point_group_within_0.04_Å": "m", "in_words": "One Si lies between the sites, with 1 Se at 2.23 Å, 1 Zn at 2.31 Å and 2 Zn at 2.59 Å. One Se lies between the sites, with 1 Si at 2.23 Å and 1 Zn at 2.39 Å. A site of Se, which in the perfect crystal has 4 neighbours at a mean 2.45 Å, is empty, with 2 Zn at 2.58 Å, 1 Zn at 2.77 Å and 1 Zn at 2.99 Å from its middle. The host's other largest moves are Zn by 0.54 Å, Zn by 0.31 Å and Se by 0.31 Å.", "nearest_atoms_Å": ["Se 0.08 -0.80 -0.80", "Si 0.15 0.77 0.77", "Zn -1.82 1.63 1.63", "Zn -1.94 -1.71 -1.71", "Zn 1.35 1.48 -1.41", "Zn 1.35 -1.41 1.48", "Se -0.27 -3.02 -3.02"]}, "Bader_charges_and_volumes_in_r²SCAN": "Si +0.40 e and 21.0 Å³; Se -1.00 e and 29.1 Å³", "elastic_dipole_eV": {"r²SCAN": [11.6, 10.6, 10.6, 5.4, 0.6, 0.6], "HSE06": [11.2, 10.2, 10.2, 4.6, -0.2, -0.2], "PBEsol": [10.4, 9.9, 9.9, 4.1, -0.4, -0.4]}, "relaxation_volume_Å3": {"r²SCAN": 26.9, "HSE06": 27.2, "PBEsol": 24.8}}, "hop": {"largest_moves_between_its_ends": "Si by (0.0, -0.8, 0.8) Å and Se by (0.0, 0.8, -0.8) Å", "barrier_eV": {"r²SCAN": 0.57, "HSE06": 0.64, "PBEsol": 0.51}, "migration_dipole_eV": {"r²SCAN": [-0.5, -1.5, -1.5, 5.4, 0.6, 0.6], "HSE06": [-0.4, -1.4, -1.4, 4.6, -0.2, -0.2], "PBEsol": [-0.5, -1.0, -1.0, 4.1, -0.4, -0.4]}, "migration_volume_Å3": {"r²SCAN": -2.8, "HSE06": -2.7, "PBEsol": -2.1}, "slopes_of_the_barrier": {"meV_per_%_of_biaxial_strain": {"(0 0 1), (0 1 0)": {"r²SCAN": 2, "HSE06": 2, "PBEsol": 3}, "(1 0 0)": {"r²SCAN": 24, "HSE06": 24, "PBEsol": 14}}, "meV_per_%_of_strain_under_uniaxial_stress": {"[1 1 0], [1 0 1]": {"r²SCAN": -4, "HSE06": 3, "PBEsol": 6}, "[1 -1 0], [1 0 -1]": {"r²SCAN": 7, "HSE06": -1, "PBEsol": -3}, "[0 1 1]": {"r²SCAN": -41, "HSE06": -34, "PBEsol": -33}, "[0 1 -1]": {"r²SCAN": 65, "HSE06": 58, "PBEsol": 47}}}, "classical_rates_with_an_assumed_prefactor_of_1e13_per_s": {"at_400_°C": {"log10_of_hops_per_s": {"r²SCAN": 8.7, "HSE06": 8.2, "PBEsol": 9.1}, "factor_at_1_GPa_of_pressure": {"r²SCAN": 1.3, "HSE06": 1.3, "PBEsol": 1.3}, "range_of_the_methods_in_decades": 0.9}}}, "agreement_of_the_methods": "Each of the defect's volumes and slopes has 3 methods. Of the 6 that aren't close to zero, they agree on every sign, and their range is a median 22% of the largest size.", "series_in_r²SCAN": {"hydrostatic_pressure": {"volume_change_%": [-1.5, 0.0, 1.5], "pressure_GPa": [1.01, 0.0, -0.94], "lowest_form": {"change_in_formation_energy_meV": [182, 0, -181], "mean_distance_from_Si_to_its_2_nearest_Zn_Å": [2.316, 2.318, 2.321]}, "saddle": {"change_in_formation_energy_meV": [null, 0, null], "mean_distance_from_Si_to_its_1_nearest_Se_Å": [null, 2.231, null]}, "barrier_eV": [null, 0.574, null]}, "biaxial_strain_on_(0 0 1)_unless_another_is_named": {"strain_%": [-2.0, -1.0, 0.0, 1.0, 2.0], "stress_GPa": [-1.73, -0.84, 0.0, 0.78, 1.52], "volume_change_per_unit_strain": 0.83, "lowest_form": {"plane": ["(0 0 1)", "(0 0 1)", null, "(0 1 0)", "(0 1 0)"], "change_in_formation_energy_meV": [-38, -16, 0, -157, -316], "mean_distance_from_Si_to_its_2_nearest_Zn_Å": [2.313, 2.315, 2.318, 2.32, 2.32]}, "saddle": {"change_in_formation_energy_meV": [null, null, 0, null, null], "mean_distance_from_Si_to_its_1_nearest_Se_Å": [null, null, 2.231, null, null]}, "barrier_eV": [null, null, 0.574, null, null]}, "uniaxial_stress_along_[1 1 0]_unless_another_is_named": {"strain_%": [-1.0, 0.0, 1.0], "stress_GPa": [-0.83, 0.0, 0.8], "volume_change_per_unit_strain": 0.42, "lowest_form": {"direction": ["[1 1 0]", null, "[0 1 -1]"], "change_in_formation_energy_meV": [-23, 0, -91], "mean_distance_from_Si_to_its_2_nearest_Zn_Å": [2.316, 2.318, 2.319]}, "saddle": {"change_in_formation_energy_meV": [null, 0, null], "mean_distance_from_Si_to_its_1_nearest_Se_Å": [null, 2.231, null]}, "barrier_eV": [null, 0.574, null]}}, "run_times": ["r²SCAN relaxation and search for lower states of the perfect supercell, in the DFT code (256 atoms): 343 s on 32 vCPUs (Intel Xeon).", "r²SCAN relaxation and search for lower states, in the DFT code (257 atoms): 595 s on 32 vCPUs (Intel Xeon 6975P-C).", "r²SCAN relaxations and searches for lower states under strain of the perfect supercell, in the DFT code, 7 runs (256 atoms): 743 to 1,732 s each on 32 vCPUs (AMD EPYC 9755, Intel Xeon 6975P-C).", "r²SCAN relaxations and searches for lower states under strain, in the DFT code (257 atoms): 4,989 s on 32 vCPUs (AMD EPYC 9755).", "r²SCAN saddle search and search for lower states, in the DFT code (257 atoms): 5,924 s on 32 vCPUs (Intel Xeon 6975P-C).", "r²SCAN saddle searches and searches for lower states under strain, in the DFT code (257 atoms): 12,597 s on 32 vCPUs (Intel Xeon 6975P-C).", "HSE06 relaxation and search for lower states of the perfect supercell, in the DFT code (256 atoms): 89 s on one H100.", "HSE06 relaxation and search for lower states, in the DFT code (257 atoms): 106 s on one H100.", "HSE06 saddle search and search for lower states, in the DFT code (257 atoms): 684 s on one H100.", "PBEsol relaxation and search for lower states of the perfect supercell, in the DFT code (256 atoms): 365 s on 32 vCPUs (AMD EPYC 9755).", "PBEsol relaxation and search for lower states, in the DFT code (257 atoms): 473 s on 32 vCPUs (AMD EPYC 9755).", "PBEsol saddle search and search for lower states, in the DFT code (257 atoms): 2,453 s on 32 vCPUs (Intel Xeon 6975P-C)."]}